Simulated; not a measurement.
{"formula": "MgP2O6", "space_group": "C2/c", "property": "relaxed structure and formation energy", "method": {"name": "r²SCAN", "program": "dft", "known_error": "On oxides and halides in our tests, it missed measured formation enthalpies by 0.07 eV per atom and volumes by 1% on average. Its competing phases and elements may have used any of our builds. Put on one zero, their energies agreed within 0.13 meV per atom in nine of ten, but about one magnetic run in fifty ended in another state."}, "notes": ["A learned potential took the relaxation's first steps, and DFT finished it. No distortion of lower symmetry was looked for, except any that an order of spins or orbitals brings, so the crystal may be unstable against one.", "The hull is built from a list of measured and predicted phases of these elements, in the same method. Most of those were relaxed by a learned potential and then loosely by DFT, which in a few left the potential's cell as it was.", "A label such as O1 counts that element's sites, in the structure's order.", "A crystal with this formula and space group has been made, but this one began from another, predicted structure, and needn't have the same arrangement of atoms.", "The formation energy is relative to hcp Mg, black P (measured enthalpies usually start from red P or else from white P, which lies higher) and O₂ molecules.", "The gap in r²SCAN is typically 20 to 30% too narrow, by our tests."], "structure": {"cell": {"a": 9.676, "b": 8.828, "c": 4.993, "beta": 107.94}, "sites": [["Mg", "4e", 0, 0.11, 0.25], ["P", "8f", 0.2122, 0.4101, 0.2403], ["O", "8f", 0.1256, 0.0713, 0.6591], ["O", "8f", 0.1483, 0.2564, 0.1985], ["O", "8f", 0.1464, 0.4978, 0.4548]], "relaxed_in": "r²SCAN", "before_relaxation": {"source": "a calculated one from the Alexandria database", "space_group": "C2/c", "cell": {"a": 9.805, "b": 8.978, "c": 5.04, "beta": 107.86}, "sites": [["Mg", "4e", 0, 0.1122, 0.25], ["P", "8f", 0.213, 0.4107, 0.2428], ["O", "8f", 0.1255, 0.0709, 0.6578], ["O", "8f", 0.1481, 0.2592, 0.2018], ["O", "8f", 0.1477, 0.499, 0.4564]]}}, "values": {"formation_energy_eV_per_atom": -2.595, "energy_above_hull_meV_per_atom": 0, "cohesive_energy_eV_per_atom": 5.43, "band_gap_eV": 6.7, "gap_is_direct": true, "least_direct_gap_eV": 6.7, "density_g_per_cm3": 2.98, "volume_Å3_per_atom": 11.27, "magnetic_order": "none", "dimensions_of_bonding": 3, "is_polar": false, "nearest_neighbours_Å": {"P–O": 1.48, "Mg–O": 2.01}, "neighbours": {"Mg": "6 O (2 at 2.01, 2 at 2.06 and 2 at 2.14 Å) [MgO₆ octahedron, angles 82 to 102°]", "P": "4 O at 1.48 to 1.60 Å", "O1": "1 P at 1.50 Å and 2 Mg at 2.06 and 2.14 Å", "O2": "1 P at 1.48 Å and 1 Mg at 2.01 Å", "O3": "2 P at 1.59 and 1.60 Å (135° apart)"}, "shortest_distances_of_other_pairs_Å": {"Mg–Mg": 3.16}, "lowest_mixture_of_other_formulas": [{"formula": "MgP4O11", "space_group": "P2_1/c", "share_of_atoms": 0.593, "formation_energy_eV_per_atom": -2.403, "structure_is_from": "the Materials Project"}, {"formula": "Mg2P2O7", "space_group": "P2_1/c", "share_of_atoms": 0.407, "formation_energy_eV_per_atom": -2.772, "structure_is_from": "the Materials Project"}], "energy_above_that_mixture_meV_per_atom": -41}, "measured": ["Measured on Mg(PO3)2 (amorphous): density 2.43 g/cm³ (melt-quenched glass)."], "notes_on_the_results": {"notes": ["Through its 6 O, Mg shares edges with 2 Mg, and corners with 6 P. Through its 4 O, P shares corners with 3 Mg and 2 P (P–O–P 135°).", "Another structure of this formula, one from the Materials Project in space group C2/c too, lies 2 meV per atom above the crystal, which counts as a tie, and its volume is about 4% larger.", "The relaxed crystal is itself among the listed phases.", "No moments survive from a start with parallel spins.", "The band gap is direct, at Γ."]}, "run_times": {"relaxation_and_ground_state": ["The learned potential PET-MAD, first guess at the structure, which DFT may not use (18 atoms): 12 s on 4 vCPUs (AMD EPYC).", "r²SCAN single point (18 atoms, 48 k-points, spin-polarised): 8 s on 4 vCPUs (AMD EPYC).", "r²SCAN single point (18 atoms, 196 k-points): 13 s on 16 vCPUs (AMD EPYC).", "r²SCAN relaxation (18 atoms, 48 k-points, 5 steps): 10 s on 16 vCPUs (AMD EPYC).", "r²SCAN single point with band energies (18 atoms, 48 k-points, bands at 105 k-points): 14 s on 16 vCPUs (AMD EPYC).", "r²SCAN single point with band energies (18 atoms, 48 k-points, bands at 20 k-points): 10 s on 4 vCPUs (AMD EPYC).", "Together these used 12 vCPU-minutes."]}}